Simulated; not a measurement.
{"formula": "CsTmCdTe3", "space_group": "Cmcm", "property": "relaxed structure and ground state", "method": {"name": "BLYP", "program": "our DFT code", "in_general": "The crystal is relaxed with density functional theory in our DFT code, a plane-wave PAW code, using BLYP, a GGA functional, with spin. DFT starts from a learned potential's guess (PET-MAD or PET-OMat) where that lies near the starting structure, and from the starting structure too where the guess goes far. A few collinear magnetic orders are tried wherever a moment survives, and the relaxation keeps the starting symmetry unless such an order lowers it. All this is at 0 K, for perfectly ordered crystals, without zero-point energy, spin–orbit coupling, a Hubbard U or long-range dispersion forces.", "caveats": ["Tm's empty 4f level may really lie below the conduction band, and narrow the gap.", "Holding 4f in the core can leave false steps in formation energy against La and Lu, which keep it in the valence. We haven't measured them in BLYP. A frozen 4f shell overstates the lanthanides' contraction. In our r²SCAN tests against measured cells, insulators' volumes were typically 2% too large with Pr or Nd and 1 to 2% too small with Dy to Tm, against 0.5% too large with Y, La or Lu.", "Spin–orbit coupling, which is left out, may narrow this gap. In our tests on 257 tellurides, pooled over methods from PBE and r²SCAN to hybrids and G₀W₀, it took 0.2 eV off the gap in the median, and up to 0.6.", "Our PAW files hold the 4f electrons of Tm in the core, as those of a trivalent ion, so its 4f moments and levels are left out unless a method treats that shell by name."]}, "notes": ["Tm is calculated as trivalent, with its 4f electrons held in the core, so their moment and levels are left out. Its PAW file is pslibrary's, regenerated by Quantum ESPRESSO 7.5's atomic code with an added f projector that was set by agreement with VASP.", "Holding 4f in the core can leave false steps in formation energy against La and Lu, which keep it in the valence. We haven't measured them in BLYP. A frozen 4f shell overstates the lanthanides' contraction. In our r²SCAN tests against measured cells, insulators' volumes were typically 2% too large with Pr or Nd and 1 to 2% too small with Dy to Tm, against 0.5% too large with Y, La or Lu. Tm's empty 4f level may really lie below the conduction band, and narrow the gap."], "values": {"volume_Å3_per_atom": 41.99, "density_g_per_cm3": 5.25, "formation_energy_eV_per_atom": -1.132, "band_gap_eV": 1.6, "least_direct_gap_eV": 1.6, "magnetic_order_without_4f_moments": "none"}, "structure": {"cell": {"a": 4.63, "b": 17.886, "c": 12.169}, "sites": [["Cs", "4c", 0, 0.2512, 0.25], ["Tm", "4a", 0, 0, 0], ["Cd", "4c", 0, 0.538, 0.25], ["Te", "4c", 0, 0.9381, 0.25], ["Te", "8f", 0, 0.3846, 0.546]], "relaxed_in": "BLYP", "starting_structure": "a measured one from the Crystallography Open Database", "before_relaxation": {"space_group": "Cmcm", "cell": {"a": 4.457, "b": 16.824, "c": 11.696}, "sites": [["Cs", "4c", 0, 0.2519, 0.25], ["Tm", "4a", 0, 0, 0], ["Cd", "4c", 0, 0.5409, 0.25], ["Te", "4c", 0, 0.9363, 0.25], ["Te", "8f", 0, 0.3774, 0.5439]]}}, "measured": ["Measured at an unlisted temperature: a = 4.457 Å, b = 16.824 Å and c = 11.696 Å (Liu et al., Inorganic Chemistry, 2008; COD 4304180). The relaxed volume is 14.9% larger. In the measured cell, the relaxed fractional coordinates put every atom within 0.13 Å of its measured place."], "notes_on_the_results": {"notes": ["Relaxed CsTmCdTe₃: space group Cmcm, 12 atoms in the primitive cell, 41.99 Å³ per atom, 5.25 g/cm³", "Neighbours: Cs has 8 Te (2 at 4.07, 4 at 4.17 and 2 at 4.32 Å). Tm has 6 Te (4 at 3.15 and 2 at 3.24 Å) [TmTe₆ octahedron, angles 85 to 95°]. Cd has 4 Te (2 at 2.84 and 2 at 2.92 Å) [CdTe₄ tetrahedron, angles 105 to 122°]. Te1 has 2 Cd at 2.92 Å (105° apart), 2 Tm at 3.24 Å and 2 Cs at 4.07 Å. Te2 has 1 Cd at 2.84 Å, 2 Tm at 3.15 Å and 3 Cs (2 at 4.17 and 1 at 4.32 Å). The shortest Tm–Cd distance is 3.88 Å.", "Formation energy: −1.132 eV per atom, from bcc Cs (space group Im-3m), hcp Tm (space group P6_3/mmc), hcp Cd (space group P6_3/mmc) and trigonal Te (space group P3_121).", "Magnetism: no moments survive from a start with parallel spins. Tm's 4f moment is left out, since its 4f electrons are held in the core.", "Band gap (BLYP): 1.60 eV, direct, at Γ. Spin–orbit coupling, which is left out, may narrow this gap. In our tests on 257 tellurides, pooled over methods from PBE and r²SCAN to hybrids and G₀W₀, it took 0.2 eV off the gap in the median, and up to 0.6."]}, "run_times": {"this_calculation": ["Our DFT code, BLYP single point (12 atoms, 24 k-points, spin-polarised): 25 s on 4 vCPUs (AMD EPYC).", "Our DFT code, BLYP relaxation (12 atoms, 24 k-points, 13 steps): 1.9 min on 4 vCPUs (AMD EPYC).", "Our DFT code, BLYP relaxation (12 atoms, 96 k-points, 2 steps): 15 s on 16 vCPUs (AMD EPYC).", "Our DFT code, BLYP single point with band energies, 2 runs (12 atoms, 24 k-points): 9 s (bands at 4 k-points) and 21 s (bands at 48 k-points) on 4 vCPUs (AMD EPYC).", "Together these used 15 vCPU-minutes."]}}